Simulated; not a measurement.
{"material": "amorphous SiO₂/largely crystalline HfO₂ with an oxide layer of 50% Tb and 50% Ti", "family": "dipole layers between amorphous silica and largely crystalline hafnia", "design": {"dopant": "Tb", "codopant": "Ti", "share": 50}, "added_cations_1e14_per_cm2": {"Tb": 3.63, "Ti": 3.63}, "method": "Learned potentials made this structure. NEP89 quenched the two films, and PET-MAD relaxed them, and then, with every mass set to 25 u, melted the middle of the stack at 5000 K, held it at 3200 K for 4.5 ps, cooled it to 1400 K in 9 ps and then to 100 K, and relaxed it. r²SCAN in our DFT code at 500 eV (PAW, Γ point, dipole correction) then relaxed it for up to 12 steps, towards 0.12 eV/Å. Atoms tagged 0 stayed where the potentials put them, and those tagged 2 moved as one body. The undoped stacks' and crystalline oxides' values were calculated beforehand in our DFT code, with the same PAW files. A threshold shift is the vacuum step of a blank, which is the same stack with a layer of HfO₂, less this stack's. The learned potential is poor for open 4f shells, so it melted Y in place of Tb, and only the DFT relaxation tells the two apart. There Tb is trivalent, with its 4f electrons held in the core, so their levels are left out of the gap.", "check_against_measurements": "This method missed its check: for six elements, differences between mean shifts were 0.32 V off, where 0.25 was allowed and predicting no change gives 0.44. That supports a large change's direction, and not its size. The other quantities are unchecked. No measured shift was compared for Tb. Measured with Ti alone, in other stacks: about +0.25 V for 1 nm of its oxide (Maeng et al., Applied Physics Letters 96, 082905, 2010).", "limits": "There is no silicon channel, gate metal or fixed charge, and the layer was put at the interface by hand. The potentials have no explicit long-range electrostatics. PET-MAD's energies favour large dipoles more than r²SCAN's do, so it probably exaggerates differences between layers. The slab's free faces can set its gap. The melt's height is fixed by an assumed volume for each oxide, which the added thickness mostly repeats.", "note": "This is one small glass. Its step scatters from glass to glass by 0.6 to 1.2 V, depending on the layer, so only the mean of many is a prediction. A state's shares are as our DFT code divides it among the atoms, and another division would give other shares.", "caution": "Some of these results are doubtful; see the notes after them.", "zero_of_the_shifts": "The blank only adds HfO₂ to HfO₂, which should shift nothing, yet its vacuum step lies 0.26 ± 0.05 V from that of the stack with no layer, for an unknown cause. So the zero of these shifts is unsure by about that much, and those from the blank were mostly more negative than the measured ones. This layer's mean shift is negative from the blank and positive from the stack with no layer, so the calculation doesn't show which way it moves a threshold.", "threshold_shift_of_all_cells_V": {"mean": -0.234, "standard_error": 0.068, "cells": 128, "mean_from_the_stack_with_no_layer": 0.031}, "r2SCAN": {"vacuum_step_hafnia_less_silica_eV": -0.432, "slab_gap_eV": 3.284, "highest_filled_state_shares": {"O": 0.95, "Si": 0.0, "Hf": 0.04, "Tb": 0.0, "Ti": 0.0}, "lowest_empty_state_shares": {"O": 0.22, "Si": 0.0, "Hf": 0.05, "Tb": 0.03, "Ti": 0.7}, "threshold_shift_V": -0.534, "largest_force_left_eV_per_angstrom": 0.113, "dopants": {"Tb": {"effective_coordination_number": 5.4, "oxygen_bond_angstrom": 2.271, "share_of_its_oxygens_on_Si": 0.42, "share_of_its_oxygens_on_Hf": 0.53}, "Ti": {"effective_coordination_number": 4.55, "oxygen_bond_angstrom": 1.878, "share_of_its_oxygens_on_Si": 0.0, "share_of_its_oxygens_on_Hf": 0.84}}, "Si_O_Si_bridges": 44, "oxygens_on_one_Si": 8, "O_O_bonds": 0}, "HSE06_on_that_structure": {"vacuum_step_hafnia_less_silica_eV": -0.48, "slab_gap_eV": 4.557}, "structure_from_the_learned_potentials": {"cell_angstrom": [10.5, 10.5, 29.0], "elements": "O Si Si Si O O O Si O O O O O O O Si O O Si Si O O Si O O Si O O Si O Si O Si O Si O O O Si O O O O O Si Si O O O Si O O O O Si O O Si O O O O O Si O Si O Si Si Si O O O O Hf O O O Hf Hf O Hf O Hf Hf O O Hf O O O O Hf O O O O Hf Hf O O O Hf O O Hf O O O O Hf O Hf Hf O O Hf Hf Hf O O O O O O O O O Hf O O Hf Hf Hf Hf O O O O Hf O O O O O O O O O O O Tb Ti Tb O Ti O O Tb O Ti Tb O O O Ti", "tags": "0001010110010101001110110111000101111000000100001001010101111010110001011212121111122222121211121222222211212221121212112122121111212212112221111111111111111111111111", "positions_angstrom": [[7.743, 0.365, 5.578], [9.655, 6.299, 8.196], [7.18, 1.645, 6.453], [9.854, 5.909, 11.198], [1.966, 5.513, 5.78], [2.771, 4.016, 9.718], [10.245, 7.582, 7.412], [2.387, 9.365, 10.357], [1.576, 0.151, 10.898], [6.762, 8.245, 5.383], [7.498, 1.3, 8.031], [9.592, 0.999, 10.591], [8.402, 5.485, 7.546], [5.213, 9.51, 15.356], [0.429, 5.288, 8.118], [7.371, 4.509, 12.208], [3.124, 0.401, 6.804], [3.268, 7.054, 7.542], [2.208, 7.845, 12.902], [1.794, 4.0, 11.001], [5.89, 9.663, 12.503], [9.973, 4.476, 5.826], [5.796, 6.714, 10.945], [4.846, 7.316, 12.108], [5.882, 6.712, 7.371], [10.071, 7.456, 13.954], [7.047, 7.792, 10.984], [7.16, 10.211, 10.154], [1.796, 0.036, 7.674], [5.55, 1.588, 6.253], [4.544, 6.226, 8.129], [1.876, 8.085, 11.298], [3.195, 3.532, 8.221], [9.402, 6.58, 9.783], [2.934, 4.799, 13.737], [0.886, 2.684, 10.867], [9.396, 3.658, 15.503], [1.057, 1.199, 8.569], [6.973, 10.341, 8.58], [4.412, 6.795, 5.244], [4.245, 4.676, 7.746], [9.366, 8.758, 5.392], [4.045, 2.17, 8.329], [0.839, 5.313, 11.064], [7.913, 9.271, 5.972], [8.308, 4.665, 6.149], [7.144, 5.593, 5.345], [2.264, 9.379, 8.72], [7.051, 2.939, 12.444], [2.872, 6.86, 5.964], [5.365, 10.351, 8.222], [4.833, 6.611, 9.66], [7.734, 9.245, 7.621], [3.968, 9.471, 10.759], [6.051, 6.814, 5.759], [8.882, 4.659, 11.612], [7.751, 3.126, 6.123], [7.19, 9.339, 11.5], [3.33, 8.974, 13.281], [2.584, 6.345, 13.294], [1.004, 8.266, 13.924], [1.903, 3.441, 7.209], [6.356, 5.237, 11.181], [0.908, 4.65, 6.686], [9.75, 6.991, 12.426], [4.504, 8.908, 12.184], [0.64, 10.018, 6.703], [0.274, 8.526, 6.212], [4.538, 0.976, 7.371], [0.597, 1.245, 10.157], [1.712, 7.989, 5.574], [7.186, 5.117, 13.689], [6.15, 5.845, 18.1], [2.236, 5.763, 21.935], [10.049, 2.116, 19.096], [10.209, 2.268, 21.728], [9.982, 1.088, 14.587], [2.237, 9.264, 21.938], [4.515, 2.015, 19.665], [4.806, 5.746, 19.687], [8.709, 5.489, 17.714], [9.951, 5.698, 19.438], [10.056, 6.186, 14.959], [3.703, 9.262, 23.335], [6.367, 0.519, 22.233], [7.482, 2.271, 21.936], [4.954, 5.769, 21.751], [6.367, 7.517, 22.234], [1.969, 4.489, 15.021], [4.998, 0.516, 23.708], [7.463, 1.62, 14.577], [7.813, 4.019, 23.752], [10.013, 9.269, 19.642], [6.272, 4.277, 20.137], [1.023, 4.254, 20.064], [7.48, 9.269, 21.938], [8.204, 0.098, 16.55], [3.702, 2.262, 23.335], [8.959, 2.268, 23.316], [10.252, 7.518, 23.683], [7.811, 0.52, 23.751], [10.208, 5.767, 21.728], [3.701, 5.763, 23.333], [4.954, 9.268, 21.752], [8.966, 3.896, 19.66], [2.168, 0.275, 18.272], [2.554, 7.512, 23.752], [8.75, 0.352, 19.433], [2.555, 4.013, 23.751], [4.998, 7.514, 23.708], [1.123, 0.513, 22.216], [3.446, 0.293, 19.96], [2.177, 7.403, 18.607], [1.122, 4.012, 22.213], [0.746, 8.995, 18.014], [2.554, 0.512, 23.756], [7.292, 4.031, 18.393], [8.959, 5.766, 23.316], [0.425, 4.725, 16.193], [6.729, 3.904, 16.192], [10.253, 4.014, 23.684], [0.761, 6.038, 17.844], [10.25, 0.517, 23.684], [4.998, 4.016, 23.709], [6.106, 7.459, 20.071], [4.955, 2.269, 21.752], [6.034, 0.476, 20.118], [8.83, 7.598, 19.276], [4.785, 9.213, 19.605], [2.826, 2.261, 18.39], [2.237, 2.261, 21.937], [5.954, 3.221, 14.497], [1.122, 7.514, 22.213], [8.958, 9.267, 23.316], [7.066, 0.639, 18.253], [7.481, 5.768, 21.936], [7.366, 7.659, 16.433], [6.053, 2.429, 18.413], [7.812, 7.517, 23.75], [6.367, 4.018, 22.234], [10.208, 9.267, 21.728], [3.235, 5.623, 18.209], [0.804, 0.494, 19.967], [0.795, 7.468, 20.101], [3.304, 8.971, 18.108], [9.208, 8.568, 14.705], [4.818, 0.501, 17.726], [0.66, 3.46, 17.743], [8.282, 9.864, 12.544], [4.466, 4.503, 14.085], [3.598, 7.439, 20.03], [0.272, 9.973, 15.853], [4.249, 0.322, 15.981], [7.258, 9.584, 14.852], [2.575, 3.921, 12.408], [8.812, 1.893, 15.777], [3.711, 3.927, 19.976], [6.47, 9.144, 18.325], [8.852, 1.471, 12.536], [8.457, 2.312, 17.741], [2.285, 4.052, 18.74], [7.883, 5.7, 15.638], [0.262, 0.979, 17.508], [4.716, 1.806, 15.04], [2.39, 0.079, 16.17], [7.204, 7.442, 18.238]]}, "structure_after_r2SCAN": {"cell_angstrom": [10.5, 10.5, 29.0], "elements": "O Si Si Si O O O Si O O O O O O O Si O O Si Si O O Si O O Si O O Si O Si O Si O Si O O O Si O O O O O Si Si O O O Si O O O O Si O O Si O O O O O Si O Si O Si Si Si O O O O Hf O O O Hf Hf O Hf O Hf Hf O O Hf O O O O Hf O O O O Hf Hf O O O Hf O O Hf O O O O Hf O Hf Hf O O Hf Hf Hf O O O O O O O O O Hf O O Hf Hf Hf Hf O O O O Hf O O O O O O O O O O O Tb Ti Tb O Ti O O Tb O Ti Tb O O O Ti", "tags": "0001010110010101001110110111000101111000000100001001010101111010110001011212121111122222121211121222222211212221121212112122121111212212112221111111111111111111111111", "positions_angstrom": [[7.743, 0.365, 5.578], [9.655, 6.299, 8.196], [7.18, 1.645, 6.453], [9.809, 5.812, 11.126], [1.966, 5.513, 5.78], [2.725, 3.962, 9.707], [10.245, 7.582, 7.412], [2.41, 9.327, 10.346], [1.656, 0.148, 10.896], [6.762, 8.245, 5.383], [7.498, 1.3, 8.031], [9.611, 0.784, 10.485], [8.402, 5.485, 7.546], [5.152, 9.31, 15.17], [0.429, 5.288, 8.118], [7.326, 4.38, 12.011], [3.124, 0.401, 6.804], [3.268, 7.054, 7.542], [2.193, 7.725, 12.811], [1.723, 3.915, 10.964], [5.9, 9.564, 12.458], [9.973, 4.476, 5.826], [5.798, 6.646, 10.884], [4.902, 7.201, 12.112], [5.882, 6.712, 7.371], [10.036, 7.317, 13.837], [7.03, 7.737, 10.872], [7.131, 10.209, 10.15], [1.796, 0.036, 7.674], [5.55, 1.588, 6.253], [4.544, 6.226, 8.129], [1.854, 8.028, 11.222], [3.195, 3.532, 8.221], [9.372, 6.568, 9.758], [2.931, 4.684, 13.635], [0.767, 2.626, 10.844], [9.339, 3.517, 15.271], [1.057, 1.199, 8.569], [6.973, 10.341, 8.58], [4.412, 6.795, 5.244], [4.245, 4.676, 7.746], [9.366, 8.758, 5.392], [4.045, 2.17, 8.329], [0.806, 5.249, 11.028], [7.913, 9.271, 5.972], [8.308, 4.665, 6.149], [7.144, 5.593, 5.345], [2.264, 9.379, 8.72], [6.992, 2.814, 12.238], [2.872, 6.86, 5.964], [5.365, 10.351, 8.222], [4.765, 6.63, 9.654], [7.734, 9.245, 7.621], [3.992, 9.366, 10.742], [6.051, 6.814, 5.759], [8.855, 4.53, 11.458], [7.751, 3.126, 6.123], [7.191, 9.26, 11.437], [3.309, 8.845, 13.219], [2.595, 6.226, 13.17], [0.975, 8.11, 13.821], [1.903, 3.441, 7.209], [6.359, 5.152, 10.965], [0.908, 4.65, 6.686], [9.661, 6.9, 12.321], [4.518, 8.787, 12.166], [0.64, 10.018, 6.703], [0.274, 8.526, 6.212], [4.538, 0.976, 7.371], [0.603, 1.162, 10.143], [1.712, 7.989, 5.574], [7.115, 5.002, 13.469], [6.098, 5.642, 17.823], [2.201, 5.549, 21.663], [10.022, 1.941, 18.9], [10.174, 2.054, 21.456], [9.947, 0.99, 14.388], [2.202, 9.05, 21.666], [4.493, 1.813, 19.406], [4.754, 5.541, 19.416], [8.65, 5.324, 17.502], [9.914, 5.518, 19.2], [10.012, 6.009, 14.773], [3.667, 9.048, 23.063], [6.332, 0.305, 21.961], [7.447, 2.056, 21.664], [4.919, 5.554, 21.479], [6.332, 7.303, 21.962], [1.973, 4.374, 14.91], [4.962, 0.302, 23.436], [7.425, 1.448, 14.367], [7.777, 3.805, 23.48], [9.975, 9.078, 19.395], [6.211, 4.061, 19.865], [0.979, 4.04, 19.805], [7.444, 9.055, 21.666], [8.218, -0.058, 16.343], [3.667, 2.048, 23.063], [8.924, 2.053, 23.044], [10.216, 7.304, 23.411], [7.776, 0.306, 23.479], [10.172, 5.553, 21.456], [3.666, 5.548, 23.061], [4.919, 9.054, 21.48], [8.925, 3.718, 19.435], [2.14, 0.088, 18.041], [2.519, 7.298, 23.48], [8.725, 0.169, 19.201], [2.519, 3.798, 23.479], [4.962, 7.3, 23.436], [1.087, 0.299, 21.944], [3.418, 0.098, 19.717], [2.132, 7.213, 18.331], [1.087, 3.798, 21.941], [0.708, 8.824, 17.77], [2.519, 0.298, 23.484], [7.261, 3.833, 18.158], [8.924, 5.552, 23.044], [0.373, 4.562, 15.998], [6.712, 3.691, 15.96], [10.217, 3.8, 23.412], [0.676, 5.901, 17.578], [10.214, 0.303, 23.412], [4.962, 3.802, 23.437], [6.066, 7.243, 19.795], [4.92, 2.055, 21.48], [5.998, 0.281, 19.858], [8.788, 7.422, 19.043], [4.736, 9.013, 19.339], [2.81, 2.065, 18.118], [2.202, 2.047, 21.665], [5.918, 3.032, 14.284], [1.086, 7.3, 21.941], [8.923, 9.053, 23.044], [7.05, 0.443, 18.037], [7.446, 5.554, 21.664], [7.288, 7.51, 16.221], [6.027, 2.22, 18.145], [7.777, 7.303, 23.478], [6.332, 3.804, 21.962], [10.172, 9.053, 21.456], [3.172, 5.405, 17.948], [0.78, 0.293, 19.729], [0.764, 7.264, 19.833], [3.265, 8.778, 17.843], [9.174, 8.407, 14.593], [4.747, 0.313, 17.5], [0.603, 3.293, 17.522], [8.306, 9.745, 12.463], [4.462, 4.375, 13.949], [3.556, 7.232, 19.749], [0.21, 9.84, 15.655], [4.195, 0.139, 15.757], [7.22, 9.433, 14.688], [2.523, 3.781, 12.345], [8.758, 1.77, 15.589], [3.668, 3.723, 19.737], [6.436, 8.969, 18.09], [8.847, 1.39, 12.413], [8.436, 2.142, 17.531], [2.268, 3.825, 18.497], [7.81, 5.553, 15.43], [0.236, 0.828, 17.312], [4.684, 1.622, 14.806], [2.341, -0.078, 15.948], [7.157, 7.241, 18.02]]}, "notes_on_the_results": {"known_limit": "Where our DFT code holds a lanthanide's 4f shell in the core, it uses pslibrary's PAW files with an added f projector. That projector was set by agreement with VASP, so a repeat in VASP isn't wholly independent. "}, "run_times": ["melt and quench of 2 cells with the learned potential PET-MAD, 64 runs (166 atoms): 2,041 to 7,983 s each on 4 vCPUs (AMD EPYC, Intel Xeon).", "r²SCAN relaxation in our DFT code, 128 runs (166 atoms): 125 to 1,268 s each on 16 vCPUs (AMD EPYC, Intel Xeon).", "HSE06 single point in our DFT code, 4 runs (166 atoms): 578 to 921 s each on 16 vCPUs (AMD EPYC, Intel Xeon)."]}